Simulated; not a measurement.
{"formula": "ZnSb", "space_group": "Pbca", "property": "effective masses", "method": {"name": "r²SCAN+rVV10 without spin–orbit coupling or phonons, as the bare bands' conductivity masses, averaged over each edge's carriers at 300 K", "program": "The DFT code and BoltzTraP2 26.3.1"}, "notes": ["A carrier's mass is the harmonic mean over directions.", "The distance to the next band is the least at one k-point, among the states within 0.1 eV of the edge.", "Spin–orbit coupling on its heavy atoms can change the masses markedly.", "Coordinates of k are in the reciprocal axes of the conventional cell.", "The remaining notes are on the crystal's structure and ground state.", "A crystal with this formula and space group has been made, but this one began from another, predicted structure, and needn't have the same arrangement of atoms.", "The ground state's two gaps alone don't show whether spin–orbit coupling has inverted the bands."], "caution": "Some of these results are doubtful; see the notes after them.", "values": {"electron_mass_mₑ": 0.072, "electron_masses_by_direction_mₑ": {"along a": 0.056, "along b": 0.08, "along c": 0.089}, "electron_density_of_states_mass_mₑ": 0.11, "effective_density_of_conduction_states_at_300_K_per_cm3": 8.7e+17, "conduction_bottom_at": "near k = (0.34, 0, 0)", "distance_to_the_next_conduction_band_eV": 0.63, "hole_mass_mₑ": 0.24, "hole_masses_by_direction_mₑ": {"along b": 0.12, "along a": 0.4, "along c": 0.62}, "hole_density_of_states_mass_mₑ": 0.45, "effective_density_of_valence_states_at_300_K_per_cm3": 7.5e+18, "valence_top_at": "near k = (0.44, 0, 0)", "distance_to_the_next_valence_band_eV": 0.0}, "measured": ["Measured: electron mass 0.15 m_e (density-of-states).", "Measured: electron mass 0.15 m_e (300 K).", "Measured: hole mass 0.53 m_e (orthorhombic)."], "structure": {"cell": {"a": 6.41, "b": 8.239, "c": 7.627}, "sites": [["Zn", "8c", 0.0938, 0.1114, 0.0921], ["Sb", "8c", 0.1519, 0.1097, 0.432]], "relaxed_in": "r²SCAN+rVV10", "starting_structure": "a calculated one from the Open Quantum Materials Database"}, "ground_state": {"method": "r²SCAN+rVV10", "program": "dft", "energy_above_hull_meV_per_atom": 0, "magnetic_order": "none"}, "notes_on_the_results": {"notes": ["The gap of these bands, 0.24 eV, is well under HSE06's with spin–orbit coupling, 0.44, so a light band's mass is probably too light.", "The remaining notes are on the crystal's structure and ground state.", "In r²SCAN+rVV10, a gap as narrow as this crystal's is often half the real one, or less."], "on_the_method": {"known_error": "These bands' gap is far from HSE06's, which our tests don't cover, and a light band's mass can then be off by a factor of two or more."}}, "run_times": {"this_property": ["r²SCAN+rVV10 single point with band energies, 6 runs (16 atoms, 72 k-points): from 10 s (bands at 36 k-points) to 31 s (bands at 320 k-points) on 16 vCPUs (AMD EPYC), summing to 2.5 min.", "r²SCAN+rVV10 single point with band energies (16 atoms, 72 k-points, bands at 1 k-point): 18 s on 4 vCPUs (Intel Xeon).", "BoltzTraP2, band interpolation and Boltzmann transport (16 atoms, 8 bands, 652 irreducible k-points): 15 s on 4 vCPUs (Intel Xeon).", "Together these used 42 vCPU-minutes."]}}